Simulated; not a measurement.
{"formula": "PtAuSn2", "space_group": "Pmmn", "property": "relaxed structure and formation energy", "method": {"name": "r²SCAN", "program": "our DFT code", "known_error": "On alloys and other crystals with few anions or none in our tests, it missed measured formation enthalpies by 0.05 eV per atom and volumes by 1.5% on average. Its competing phases and elements may have used any of our builds. Put on one zero, their energies agreed within 0.13 meV per atom in nine of ten, but about one magnetic run in fifty ended in another state."}, "notes": ["A learned potential took the relaxation's first steps, and DFT finished it. No distortion of lower symmetry was looked for, except any that an order of spins or orbitals brings, so the crystal may be unstable against one.", "The values with spin–orbit coupling rest on a further run, with no atom moved. All the others leave it out. In our tests on six compounds, our DFT code and VASP differed by 0.01 eV per atom on average in the coupling's effect on the formation energy.", "The hull is built from a list of measured and predicted phases of these elements, in the same method. Most of those were relaxed by a learned potential and then loosely by DFT, which in a few left the potential's cell as it was.", "In our tests the cohesive energies of 22 transition metals missed by 0.4 eV per atom on average, and a compound carries its elements' errors in proportion.", "The states at the Fermi level are averaged over about 0.1 eV.", "A label such as Sn1 counts that element's sites, in the structure's order.", "The formation energy is relative to fcc Pt, fcc Au and grey Sn.", "r²SCAN puts grey tin, the reference for Sn, about 0.1 eV per atom too far below white tin, the metal (against the real difference in Mehl et al., arXiv:2010.07168). So a metal's formation energy can be about 0.1 eV too high for each Sn atom, as our fit to measured intermetallics also finds, with a wide scatter. That changes its energy above the hull only where elemental Sn is a competing phase."], "structure": {"origin_choice": 2, "cell": {"a": 3.821, "b": 4.926, "c": 9.325}, "sites": [["Pt", "2a", 0.25, 0.25, 0.1647], ["Au", "2b", 0.25, 0.75, 0.3402], ["Sn", "2b", 0.25, 0.75, 0.0415], ["Sn", "2b", 0.25, 0.75, 0.627]], "relaxed_in": "r²SCAN", "before_relaxation": {"source": "a calculated one from the Alexandria database", "space_group": "Pmmn", "origin_choice": 2, "cell": {"a": 3.825, "b": 4.981, "c": 9.456}, "sites": [["Pt", "2a", 0.25, 0.25, 0.1657], ["Au", "2b", 0.25, 0.75, 0.3394], ["Sn", "2b", 0.25, 0.75, 0.0418], ["Sn", "2b", 0.25, 0.75, 0.6254]]}}, "values": {"formation_energy_eV_per_atom": -0.307, "energy_above_hull_meV_per_atom": 62, "cohesive_energy_eV_per_atom": 4.21, "band_gap_eV": 0.0, "states_at_fermi_level_per_eV_per_atom": 0.36, "unenhanced_sommerfeld_coefficient_mJ_per_K2_per_mol_of_atoms": 0.86, "density_g_per_cm3": 11.91, "volume_Å3_per_atom": 21.94, "magnetic_order": "none", "formation_energy_with_spin_orbit_eV_per_atom": -0.289, "band_gap_with_spin_orbit_eV": 0.0, "states_at_fermi_level_with_spin_orbit_per_eV_per_atom": 0.36, "dimensions_of_bonding": 3, "is_polar": false, "nearest_neighbours_Å": {"Au–Sn": 2.67, "Pt–Sn": 2.71}, "neighbours": {"Pt": "6 Sn (2 at 2.71 and 4 at 2.72 Å) and 2 Au at 2.96 Å", "Au": "6 Sn (1 at 2.67, 1 at 2.79 and 4 at 3.13 Å) and 2 Pt at 2.96 Å", "Sn1": "4 Pt (2 at 2.71 and 2 at 2.72 Å), 1 Au at 2.79 Å and 4 Sn at 3.21 Å", "Sn2": "5 Au (1 at 2.67 and 4 at 3.13 Å) and 2 Pt at 2.72 Å"}, "shortest_distances_of_other_pairs_Å": {"Pt–Pt": 3.82, "Au–Au": 3.82}, "lowest_mixture_of_other_formulas": [{"formula": "AuSn", "space_group": "P6_3/mmc", "share_of_atoms": 0.5, "formation_energy_eV_per_atom": -0.13, "structure_is_from": "the Materials Project"}, {"formula": "PtSn", "space_group": "P6_3/mmc", "share_of_atoms": 0.5, "formation_energy_eV_per_atom": -0.607, "structure_is_from": "the Materials Project"}], "energy_above_that_mixture_meV_per_atom": 62}, "notes_on_the_results": {"notes": ["Another structure of this formula, one built by analogy with a form of PdAuSn₂, in space group P-3m1, lies 49 meV per atom below the crystal. That structure has a formation energy of −0.356 eV per atom and 21.6 Å³ per atom, and is listed with 4 atoms in its primitive cell. On its own mesh of k-points, that structure's gap is zero in r²SCAN.", "No lower state came from starting with parallel spins."]}, "run_times": {"relaxation_and_ground_state": ["The learned potential PET-MAD, first guess at the structure, which DFT may not use (8 atoms): 16 s on 4 vCPUs (AMD EPYC).", "Our DFT code, r²SCAN single point, 5 runs (8 atoms): from 9 s (192 k-points, light settings) to 28 s (192 k-points, spin-polarised, light settings) on 4 vCPUs (Intel Xeon), summing to 1.7 min.", "Our DFT code, r²SCAN relaxation, 3 runs (8 atoms): from 8 s (210 k-points, 2 steps) to 12 s (504 k-points, 6 steps) on 16 vCPUs, summing to 31 s.", "Our DFT code, r²SCAN single point with band energies (8 atoms, 252 k-points, bands at 240 k-points): 12 s on 16 vCPUs (Intel Xeon).", "Our DFT code, r²SCAN single point with density of states (8 atoms, 96 k-points, 768-point k-mesh for the density of states): 24 s on 4 vCPUs (Intel Xeon).", "Our DFT code, r²SCAN+SOC single point with density of states (8 atoms, 96 k-points, 768-point k-mesh for the density of states): 26 s on 16 vCPUs (Intel Xeon).", "Together these used 28 vCPU-minutes."]}}